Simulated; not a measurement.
{"formula": "C14H28CoNa2O20", "space_group": "P-1", "property": "Bader charges", "method": {"name": "r²SCAN+U+rVV10 (U = 2.3 eV on Co), with Bader's analysis of the density", "program": "our DFT code", "known_error": "In our tests on over 100 crystals, our DFT code's and VASP's mean charges of an element differed by 0.01 e in the median, and by about 0.3 e at most, in perchlorates, where our DFT code's match a calculation with all the electrons."}, "notes": ["Sites are numbered by element in the order of the structure's list, and are given only where an element's atoms differ by 0.05 e or more.", "A Bader charge is not an oxidation state: in a salt it's usually smaller, and in an alloy it also counts how the atoms share the space.", "Our own script averages the atoms' charges, and gives any maximum of the density on a bond between two like atoms of a non-metal or metalloid to those atoms.", "The remaining notes are on the crystal's structure and ground state.", "In our tests on oxides, the gap in r²SCAN with a U missed measured ones by 0.5 eV on average, and was about as often too wide as too narrow.", "r²SCAN+U+rVV10 can choose the wrong magnetic order, or give one to a crystal that really has none."], "caution": "The crystal's structure or ground state is in some doubt; see the notes after the results.", "values": {"mean_charges_e": {"Na": 0.9, "Co": 1.46, "H": 0.55, "C": 0.48, "O": -1.27}, "charges_of_unlike_sites_e": {"H1": 0.64, "H2": 0.65, "H3": 0.63, "H4": 0.62, "H5": 0.61, "H6": 0.62, "H7": 0.09, "H8": 0.63, "H9": 0.64, "H10": 0.63, "H11": 0.63, "H12": 0.08, "H13": 0.63, "H14": 0.64, "C1": 1.74, "C2": -0.04, "C3": 0.0, "C4": -0.01, "C5": -0.04, "C6": -0.02, "C7": 1.74, "O1": -1.28, "O2": -1.26, "O3": -1.26, "O4": -1.3, "O5": -1.24, "O6": -1.28, "O7": -1.28, "O8": -1.3, "O9": -1.27, "O10": -1.26}, "mean_basin_volumes_Å3": {"Na": 8.5, "Co": 9.3, "H": 2.5, "C": 8.5, "O": 17.0}}, "structure": {"cell": {"a": 6.968, "b": 8.064, "c": 10.861, "alpha": 71.93, "beta": 75.85, "gamma": 78.42}, "sites": [["Na", "2i", 0.4343, 0.9205, 0.801], ["Co", "1a", 0, 0, 0], ["H", "2i", 0.0382, 0.8347, 0.8188], ["H", "2i", 0.0956, 0.7026, 0.9549], ["H", "2i", 0.1538, 0.1572, 0.3281], ["H", "2i", 0.1773, 0.9826, 0.293], ["H", "2i", 0.173, 0.157, 0.6782], ["H", "2i", 0.1708, 0.0175, 0.6129], ["H", "2i", 0.2397, 0.5991, 0.7218], ["H", "2i", 0.2736, 0.3861, 0.0628], ["H", "2i", 0.3129, 0.1346, 1.004], ["H", "2i", 0.3347, 0.9363, 0.08], ["H", "2i", 0.341, 0.2045, 0.4417], ["H", "2i", 0.3929, 0.7361, 0.4889], ["H", "2i", 0.3727, 0.3573, 0.3063], ["H", "2i", 0.4569, 0.3593, 0.949], ["C", "2i", 0.016, 0.625, 0.1892], ["C", "2i", 0.0338, 0.4819, 0.6702], ["C", "2i", 0.0455, 0.5381, 0.4329], ["C", "2i", 0.1829, 0.5849, 0.6417], ["C", "2i", 0.2105, 0.6317, 0.4082], ["C", "2i", 0.27, 0.661, 0.5107], ["C", "2i", 0.3408, 0.6862, 0.2746], ["O", "2i", 0.0057, 0.2091, 0.8263], ["O", "2i", 0.0601, 0.5516, 0.0984], ["O", "2i", 0.0758, 0.0803, 0.3116], ["O", "2i", 0.1178, 0.8168, 0.8872], ["O", "2i", 0.2611, 0.0916, 0.6188], ["O", "2i", 0.2891, 0.0184, 1.0009], ["O", "2i", 0.3695, 0.23, 0.3455], ["O", "2i", 0.3854, 0.8415, 0.2346], ["O", "2i", 0.3844, 0.3, 0.0369], ["O", "2i", 0.4038, 0.5723, 0.2119]], "relaxed_in": "r²SCAN+U+rVV10 (U = 2.3 eV on Co)", "starting_structure": "a measured one from the Crystallography Open Database"}, "ground_state": {"method": "r²SCAN+U+rVV10", "program": "our DFT code", "energy_above_hull_meV_per_atom": 73, "magnetic_order": "ferromagnetic", "kind_of_order_is_decided_in_this_method": false}, "notes_on_the_results": {"notes": ["The remaining notes are on the crystal's structure and ground state.", "The magnetic order is undecided, since the lowest states are too close to rank with confidence."]}, "run_times": {"this_property": ["Our DFT code, r²SCAN+U+rVV10 single point with Bader charges (65 atoms, 72 k-points, spin-polarised): 3.0 min on 16 vCPUs (AMD EPYC)."]}}